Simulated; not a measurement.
{"formula": "MgFe2O4", "space_group": "Imma", "property": "the optical frequencies, with the atoms that move in each", "method": {"name": "lattice dynamics at Γ, starting from the crystal as relaxed in AM05", "program": "VASP 6.6.1", "run_in": "AM05", "as_run": ["VASP calculated the vibrations at Γ from displacements in AM05, for the relaxed crystal, in its magnetic order."], "in_general": "The harmonic frequencies at the zone centre of the primitive cell are calculated in the ground state's own method and magnetic order, for a metal or an insulator. They leave out the longitudinal shift, anharmonicity and the rest of the zone, so they can't show that a crystal is stable. Against 15 or more crystals' measurements, r²SCAN's and HSE06's highest frequency was typically 2 or 3% off, more if soft. Our DFT code gives the force constants, or VASP the forces on displaced atoms, from which our own scripts take them. The scripts impose the crystal's symmetry and the acoustic sum rule, and find the modes.", "caveats": ["The ground state's runs didn't search the filling of the open d or f shell, so a state of lower energy, perhaps with a gap, may have been missed.", "The real crystal is a cubic spinel that is mostly inverse, with Mg and Fe mixed on the octahedral sites. This is an ordered model of the wholly inverse one, in Imma, whose a and b axes lie at 45° to the cube's."]}, "notes": ["VASP calculated the vibrations at Γ from displacements in AM05, for the relaxed crystal, in its magnetic order."], "structure": {"cell": {"a": 5.824, "b": 5.957, "c": 8.209}, "sites": [["Mg", "4a", 0, 0, 0], ["Fe", "4c", 0.25, 0.25, 0.25], ["Fe", "4e", 0, 0.25, 0.6218], ["O", "8h", 0, 0.0109, 0.2526], ["O", "8i", 0.2423, 0.25, 0.0163]], "relaxed_in": "AM05", "starting_structure": "a guess, made by putting its elements into the structure of NiFe2O4 from the Materials Project"}, "values": {"lowest_optical_vibration_at_Γ_in_cm⁻¹": 112, "highest_vibration_at_Γ_without_the_longitudinal_shift_in_cm⁻¹": 618}, "notes_on_the_results": {"notes": ["Optical vibrations at Γ in cm⁻¹, each with the element that has the largest share of its kinetic energy: 112 (91% Fe), 147 (74% Fe), 183 (90% Fe), 183 (56% Mg), 197 (73% Fe), 199 (81% Fe), 200 (78% Fe), 205 (71% Fe), 232 (42% Fe), 240 (100% O), 249 (52% Mg), 264 (64% Fe), 279 (79% O), 293 (100% O), 299 (99% O), 314 (100% O), 337 (100% O), 357 (56% Fe), 360 (51% Fe), 371 (68% O), 392 (57% Mg), 395 (44% Mg), 402 (49% O), 418 (53% O), 422 (92% O), 432 (53% Mg), 435 (81% O), 446 (87% O), 459 (73% Mg), 467 (90% O), 487 (85% O), 491 (89% O), 521 (84% O), 522 (94% O), 533 (84% O), 536 (91% O), 542 (86% O), 593 (100% O), 618 (97% O).", "Each element's frequency in cm⁻¹, if one of its atoms moved in every primitive cell, all in step, with the other atoms held, as a root mean square over sites and directions: Mg 348, Fe 266 and O 420. The root mean square of all the frequencies at Γ, with the three acoustic ones as zero, is 372 cm⁻¹."]}, "run_times": {"this_calculation": ["VASP, AM05 forces in one displaced cell for Γ phonons, 15 runs (14 atoms, 600 k-points, spin-polarised): 13 to 71 min each on 16 vCPUs, summing to 8.7 h."]}}